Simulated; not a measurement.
{"formula": "TeO2", "space_group": "P-1", "property": "orbital make-up of the electronic states", "method": {"name": "r²SCAN+rVV10, with Löwdin's projections of the states", "program": "our DFT code", "known_error": "In our tests on 61 crystals, our DFT code and VASP agreed within 0.05 eV on a centre and 1 point on a share nine times in ten, but another choice of orbitals often changes a share by 10 to 60% of itself, and typically moves a centre by 0.1 eV, or by 0.3 for an early metal's d and 0.7 for a metal's p."}, "notes": ["Our DFT code projects the states on free atoms' orbitals, made orthogonal by Löwdin's method, and our own script averages over energy, so counts and shares are approximate.", "A shell's centre is the mean energy of the middle 80% of its filled states, over all its element's atoms, and its marks are the means around their 10% and 90% points. Its count includes its share of the bonds, so a formally empty shell has one too.", "What a shell has below the lowest energy that is counted, as in the 2s bands of N, O and F, is left out, so its count can be short.", "Energies are from the valence-band top, and states are counted down to −12 eV, or −17 for Te 5s. A shell may have gaps between its marks, so its centre is a mean and needn't be a level. Weight in a distant band can pull a mark far out, and the centre too.", "The shares of the highest filled and the lowest empty state are means over any states that are degenerate with them. Those within 0.3 eV can differ, since a flatter band nearby can outweigh that state.", "The rest of the states lies in shells that aren't named, such as most elements' outer s, or in no orbital, as between the atoms.", "These states are calculated without spin–orbit coupling, which would split Te 5p.", "The remaining notes are on the crystal's structure and ground state.", "The gap in r²SCAN+rVV10 is typically 20 to 30% too narrow, by our tests."], "structure": {"cell": {"a": 5.586, "b": 6.968, "c": 7.85, "alpha": 107.04, "beta": 93.3, "gamma": 109.71}, "sites": [["Te", "2i", 0.034, 0.0363, 0.2492], ["Te", "2i", 0.2563, 0.6741, 0.9727], ["Te", "2i", 0.3824, 0.6327, 0.4132], ["O", "2i", 0.0251, 0.3487, 0.8869], ["O", "2i", 0.0905, 0.332, 0.2644], ["O", "2i", 0.2585, 0.0039, 0.0766], ["O", "2i", 0.2809, 0.0891, 0.4495], ["O", "2i", 0.382, 0.5144, 0.629], ["O", "2i", 0.4724, 0.6759, 0.1706]], "relaxed_in": "r²SCAN+rVV10", "starting_structure": "a calculated one from the Materials Project"}, "values": {"filled_shells": {"Te 5s": {"electrons_per_atom": 1.5, "centre_eV": -8.45, "lower_mark_eV": -11.7, "upper_mark_eV": -0.9}, "Te 5p": {"electrons_per_atom": 1.8, "centre_eV": -4.64, "lower_mark_eV": -7.1, "upper_mark_eV": -1.2}, "O 2p": {"electrons_per_atom": 5.0, "centre_eV": -3.15, "lower_mark_eV": -7.1, "upper_mark_eV": -1.0}}, "shares_within_0.3_eV_of_the_valence_band_top_percent": {"O 2p": 64, "Te 5s": 17, "Te 5p": 15, "the rest": 3}, "shares_within_0.3_eV_of_the_conduction_band_bottom_percent": {"Te 5p": 69, "O 2p": 11, "Te 5s": 1, "the rest": 19}, "shares_of_the_highest_filled_state_percent": {"O 2p": 65, "Te 5s": 17, "Te 5p": 16, "the rest": 3}, "shares_of_the_lowest_empty_state_percent": {"Te 5p": 68, "O 2p": 11, "Te 5s": 2, "the rest": 19}}, "ground_state": {"method": "r²SCAN+rVV10", "program": "our DFT code", "energy_above_hull_meV_per_atom": 31, "magnetic_order": "none"}, "notes_on_the_results": {"notes": ["The remaining notes are on the crystal's structure and ground state.", "The crystal lies 31 meV per atom above another structure of this formula, a measured one (COD 1530871) in space group P4_32_12, whose strongest bonds, judged by their lengths, form a three-dimensional network."]}, "run_times": {"this_property": ["Our DFT code, r²SCAN+rVV10 single point with density of states (18 atoms, 80 k-points, 792-point k-mesh for the density of states): 45 s on 16 vCPUs (AMD EPYC)."]}}